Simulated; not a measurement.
{"series": "Core levels of the products of the adsorption of Al(NMe2)3 on hydroxylated SiO₂", "what_changes": "its form and face", "about": "These values are gathered from the members' own records, and the series may have further members that aren't given here. A pair of members is compared in the methods that have both. The methods disagree on it if two put it in opposite orders, each by more than any stated margin, and it's otherwise too close to tell if one is within that margin. Signs are counted likewise. A percentage is null where the mean size is within the margin. Agreement between methods doesn't show that they're right.", "quantities": [{"quantity": "Al 2p3/2 binding energy from the clean face's vacuum level, in eV", "methods_and_checks": ["Plane-wave PAW DFT in VASP 6.6.1, as the difference of total energies with and without a core hole, corrected on a surface for the hole's periodic images. Each functional takes the same structure, which r²SCAN+rVV10 in our DFT code relaxed, mostly from a learned potential's proposal. Each element's binding energies are tied to one measured line, so the functionals' agreement on their size shows little, and it's their changes between members that test them. The runs have a frozen core, and on our test molecules r²SCAN's 2p shifts of Al, Si, P and S were on average 6 to 7% larger than all-electron PySCF's, by up to 0.6 eV, and some metals' were off by as large a share or more. A small shift whose initial- and final-state parts nearly cancel can be off by a larger one. A member with unlike atoms of an element gives the sort that its note names. Unless the quantity names an element, that atom can be of another element from one member to the next, as the one that binds comes first. Outside metals each face has its own zero, its vacuum level, so a change of binding energy between faces includes that of their potentials, and spectra wouldn't show it as it stands. Members can differ in their site and coverage, and their own records have the known errors."], "members": [{"member": "α-quartz SiO₂(0001) with 9.7 geminal silanols per nm²", "note": "2p3/2 of Al in C6H20AlN3, bonded to 3 N, and to O of the surface; its sort is unchecked against measurements", "r²SCAN": 80.21, "HSE06": 80.21, "PBEsol": 80.0}, {"member": "α-cristobalite SiO₂(101) with 4.9 single silanols per nm²", "note": "2p3/2 of Al in C6H19AlN3, bonded to 3 N, and to O of the surface; its sort is unchecked against measurements", "r²SCAN": 79.05, "HSE06": 79.02, "PBEsol": 78.88}, {"member": "amorphous SiO₂ with 4.1 OH per nm²", "note": "2p3/2 of Al in C6H20AlN3, bonded to 3 N, and to O of the surface; its sort is unchecked against measurements", "r²SCAN": 79.9, "HSE06": 79.89, "PBEsol": 79.7}], "agreement": {"margin": 0.1, "all methods": {"on_each_member's_sign": {"agree": 3, "disagree": 0}, "on_each_pair's_order": {"agree": 3, "disagree": 0}}, "HSE06 against r²SCAN": {"on_each_member's_sign": {"agree": 3, "disagree": 0}, "on_each_pair's_order": {"agree": 3, "disagree": 0}, "mean_difference": -0.0133, "mean_absolute_difference_as_percent_of_the_mean_size": 0.0, "mean_absolute_difference_in_changes_between_members_as_percent_of_their_mean_size": 2.6}, "PBEsol against r²SCAN": {"on_each_member's_sign": {"agree": 3, "disagree": 0}, "on_each_pair's_order": {"agree": 3, "disagree": 0}, "mean_difference": -0.193, "mean_absolute_difference_as_percent_of_the_mean_size": 0.2, "mean_absolute_difference_in_changes_between_members_as_percent_of_their_mean_size": 3.4}}}, {"quantity": "shift from free Al(NMe2)3's Al bonded to 3 N, in eV", "methods_and_checks": ["Plane-wave PAW DFT in VASP 6.6.1, as the difference of total energies with and without a core hole, corrected on a surface for the hole's periodic images. Each functional takes the same structure, which r²SCAN+rVV10 in our DFT code relaxed, mostly from a learned potential's proposal. Each element's binding energies are tied to one measured line, so the functionals' agreement on their size shows little, and it's their changes between members that test them. The runs have a frozen core, and on our test molecules r²SCAN's 2p shifts of Al, Si, P and S were on average 6 to 7% larger than all-electron PySCF's, by up to 0.6 eV, and some metals' were off by as large a share or more. A small shift whose initial- and final-state parts nearly cancel can be off by a larger one. A member with unlike atoms of an element gives the sort that its note names. Unless the quantity names an element, that atom can be of another element from one member to the next, as the one that binds comes first. Outside metals each face has its own zero, its vacuum level, so a change of binding energy between faces includes that of their potentials, and spectra wouldn't show it as it stands. Members can differ in their site and coverage, and their own records have the known errors."], "members": [{"member": "α-quartz SiO₂(0001) with 9.7 geminal silanols per nm²", "note": "2p3/2 of Al in C6H20AlN3, bonded to 3 N, and to O of the surface; counted from free Al(NMe2)3's Al bonded to 3 N; its sort is unchecked against measurements", "r²SCAN": 1.53, "HSE06": 1.52, "PBEsol": 1.44}, {"member": "α-cristobalite SiO₂(101) with 4.9 single silanols per nm²", "note": "2p3/2 of Al in C6H19AlN3, bonded to 3 N, and to O of the surface; counted from free Al(NMe2)3's Al bonded to 3 N; its sort is unchecked against measurements", "r²SCAN": 0.38, "HSE06": 0.33, "PBEsol": 0.32}, {"member": "amorphous SiO₂ with 4.1 OH per nm²", "note": "2p3/2 of Al in C6H20AlN3, bonded to 3 N, and to O of the surface; counted from free Al(NMe2)3's Al bonded to 3 N; its sort is unchecked against measurements", "r²SCAN": 1.23, "HSE06": 1.21, "PBEsol": 1.14}], "agreement": {"margin": 0.1, "all methods": {"on_each_member's_sign": {"agree": 3, "disagree": 0}, "on_each_pair's_order": {"agree": 3, "disagree": 0}}, "HSE06 against r²SCAN": {"on_each_member's_sign": {"agree": 3, "disagree": 0}, "on_each_pair's_order": {"agree": 3, "disagree": 0}, "mean_difference": -0.0267, "mean_absolute_difference_as_percent_of_the_mean_size": 2.5, "mean_absolute_difference_in_changes_between_members_as_percent_of_their_mean_size": 3.5}, "PBEsol against r²SCAN": {"on_each_member's_sign": {"agree": 3, "disagree": 0}, "on_each_pair's_order": {"agree": 3, "disagree": 0}, "mean_difference": -0.08, "mean_absolute_difference_as_percent_of_the_mean_size": 7.6, "mean_absolute_difference_in_changes_between_members_as_percent_of_their_mean_size": 2.6}}}, {"quantity": "N 1s binding energy from the clean face's vacuum level, in eV", "methods_and_checks": ["Plane-wave PAW DFT in VASP 6.6.1, as the difference of total energies with and without a core hole, corrected on a surface for the hole's periodic images. Each functional takes the same structure, which r²SCAN+rVV10 in our DFT code relaxed, mostly from a learned potential's proposal. Each element's binding energies are tied to one measured line, so the functionals' agreement on their size shows little, and it's their changes between members that test them. The runs have a frozen core, and on our test molecules r²SCAN's 2p shifts of Al, Si, P and S were on average 6 to 7% larger than all-electron PySCF's, by up to 0.6 eV, and some metals' were off by as large a share or more. A small shift whose initial- and final-state parts nearly cancel can be off by a larger one. A member with unlike atoms of an element gives the sort that its note names. Unless the quantity names an element, that atom can be of another element from one member to the next, as the one that binds comes first. Outside metals each face has its own zero, its vacuum level, so a change of binding energy between faces includes that of their potentials, and spectra wouldn't show it as it stands. Members can differ in their site and coverage, and their own records have the known errors."], "members": [{"member": "α-quartz SiO₂(0001) with 9.7 geminal silanols per nm²", "note": "1s of N in C6H20AlN3, bonded to H, 2 C and Al; the mean of 1 at 406.49 and 1 at 407.11 in r²SCAN; its sort is unchecked against measurements", "r²SCAN": 406.8, "HSE06": 406.91, "PBEsol": 406.8}, {"member": "α-cristobalite SiO₂(101) with 4.9 single silanols per nm²", "note": "1s of N in C6H19AlN3, bonded to 2 C and Al; the mean of 1 at 403.26 and 1 at 403.88 in r²SCAN; its sort is unchecked against measurements", "r²SCAN": 403.57, "HSE06": 403.6, "PBEsol": 403.71}, {"member": "amorphous SiO₂ with 4.1 OH per nm²", "note": "1s of N in C6H20AlN3, bonded to H, 2 C and Al; the mean of 1 at 406.05 and 1 at 406.71 in r²SCAN; its sort is unchecked against measurements", "r²SCAN": 406.38, "HSE06": 406.49, "PBEsol": 406.4}], "agreement": {"margin": 0.1, "all methods": {"on_each_member's_sign": {"agree": 3, "disagree": 0}, "on_each_pair's_order": {"agree": 3, "disagree": 0}}, "HSE06 against r²SCAN": {"on_each_member's_sign": {"agree": 3, "disagree": 0}, "on_each_pair's_order": {"agree": 3, "disagree": 0}, "mean_difference": 0.0833, "mean_absolute_difference_as_percent_of_the_mean_size": 0.0, "mean_absolute_difference_in_changes_between_members_as_percent_of_their_mean_size": 2.5}, "PBEsol against r²SCAN": {"on_each_member's_sign": {"agree": 3, "disagree": 0}, "on_each_pair's_order": {"agree": 3, "disagree": 0}, "mean_difference": 0.0533, "mean_absolute_difference_as_percent_of_the_mean_size": 0.0, "mean_absolute_difference_in_changes_between_members_as_percent_of_their_mean_size": 4.3}}}, {"quantity": "shift from free Al(NMe2)3's N bonded to 2 C and Al, in eV", "methods_and_checks": ["Plane-wave PAW DFT in VASP 6.6.1, as the difference of total energies with and without a core hole, corrected on a surface for the hole's periodic images. Each functional takes the same structure, which r²SCAN+rVV10 in our DFT code relaxed, mostly from a learned potential's proposal. Each element's binding energies are tied to one measured line, so the functionals' agreement on their size shows little, and it's their changes between members that test them. The runs have a frozen core, and on our test molecules r²SCAN's 2p shifts of Al, Si, P and S were on average 6 to 7% larger than all-electron PySCF's, by up to 0.6 eV, and some metals' were off by as large a share or more. A small shift whose initial- and final-state parts nearly cancel can be off by a larger one. A member with unlike atoms of an element gives the sort that its note names. Unless the quantity names an element, that atom can be of another element from one member to the next, as the one that binds comes first. Outside metals each face has its own zero, its vacuum level, so a change of binding energy between faces includes that of their potentials, and spectra wouldn't show it as it stands. Members can differ in their site and coverage, and their own records have the known errors."], "members": [{"member": "α-quartz SiO₂(0001) with 9.7 geminal silanols per nm²", "note": "1s of N in C6H20AlN3, bonded to H, 2 C and Al; the mean of 1 at 3.06 and 1 at 3.68 in r²SCAN; counted from free Al(NMe2)3's N bonded to 2 C and Al; its sort is unchecked against measurements", "r²SCAN": 3.37, "HSE06": 3.46, "PBEsol": 3.2}, {"member": "α-cristobalite SiO₂(101) with 4.9 single silanols per nm²", "note": "1s of N in C6H19AlN3, bonded to 2 C and Al; the mean of 1 at -0.17 and 1 at 0.44 in r²SCAN; counted from free Al(NMe2)3's N bonded to 2 C and Al; its sort is unchecked against measurements", "r²SCAN": 0.13, "HSE06": 0.15, "PBEsol": 0.12}, {"member": "amorphous SiO₂ with 4.1 OH per nm²", "note": "1s of N in C6H20AlN3, bonded to H, 2 C and Al; the mean of 1 at 2.62 and 1 at 3.28 in r²SCAN; counted from free Al(NMe2)3's N bonded to 2 C and Al; its sort is unchecked against measurements", "r²SCAN": 2.95, "HSE06": 3.04, "PBEsol": 2.81}], "agreement": {"margin": 0.1, "all methods": {"on_each_member's_sign": {"agree": 3, "disagree": 0}, "on_each_pair's_order": {"agree": 3, "disagree": 0}}, "HSE06 against r²SCAN": {"on_each_member's_sign": {"agree": 3, "disagree": 0}, "on_each_pair's_order": {"agree": 3, "disagree": 0}, "mean_difference": 0.0667, "mean_absolute_difference_as_percent_of_the_mean_size": 3.1, "mean_absolute_difference_in_changes_between_members_as_percent_of_their_mean_size": 2.2}, "PBEsol against r²SCAN": {"on_each_member's_sign": {"agree": 3, "disagree": 0}, "on_each_pair's_order": {"agree": 3, "disagree": 0}, "mean_difference": -0.107, "mean_absolute_difference_as_percent_of_the_mean_size": 5.0, "mean_absolute_difference_in_changes_between_members_as_percent_of_their_mean_size": 4.9}}}, {"quantity": "C 1s binding energy from the clean face's vacuum level, in eV", "methods_and_checks": ["Plane-wave PAW DFT in VASP 6.6.1, as the difference of total energies with and without a core hole, corrected on a surface for the hole's periodic images. Each functional takes the same structure, which r²SCAN+rVV10 in our DFT code relaxed, mostly from a learned potential's proposal. Each element's binding energies are tied to one measured line, so the functionals' agreement on their size shows little, and it's their changes between members that test them. The runs have a frozen core, and on our test molecules r²SCAN's 2p shifts of Al, Si, P and S were on average 6 to 7% larger than all-electron PySCF's, by up to 0.6 eV, and some metals' were off by as large a share or more. A small shift whose initial- and final-state parts nearly cancel can be off by a larger one. A member with unlike atoms of an element gives the sort that its note names. Unless the quantity names an element, that atom can be of another element from one member to the next, as the one that binds comes first. Outside metals each face has its own zero, its vacuum level, so a change of binding energy between faces includes that of their potentials, and spectra wouldn't show it as it stands. Members can differ in their site and coverage, and their own records have the known errors."], "members": [{"member": "α-quartz SiO₂(0001) with 9.7 geminal silanols per nm²", "note": "1s of C in C6H20AlN3, bonded to 3 H and N; the mean of 1 at 291.18 and 5 at 292.26 in r²SCAN; its sort is unchecked against measurements", "r²SCAN": 292.08, "HSE06": 292.14, "PBEsol": 291.97}, {"member": "α-cristobalite SiO₂(101) with 4.9 single silanols per nm²", "note": "1s of C in C6H19AlN3, bonded to 3 H and N; the mean of 4 at 291.18 and 2 at 291.84 in r²SCAN; its sort is unchecked against measurements", "r²SCAN": 291.4, "HSE06": 291.43, "PBEsol": 291.34}, {"member": "amorphous SiO₂ with 4.1 OH per nm²", "note": "1s of C in C6H20AlN3, bonded to 3 H and N; the mean of 2 at 291.08 and 4 at 291.87 in r²SCAN; its sort is unchecked against measurements", "r²SCAN": 291.61, "HSE06": 291.64, "PBEsol": 291.51}], "agreement": {"margin": 0.1, "all methods": {"on_each_member's_sign": {"agree": 3, "disagree": 0}, "on_each_pair's_order": {"agree": 3, "disagree": 0}}, "HSE06 against r²SCAN": {"on_each_member's_sign": {"agree": 3, "disagree": 0}, "on_each_pair's_order": {"agree": 3, "disagree": 0}, "mean_difference": 0.04, "mean_absolute_difference_as_percent_of_the_mean_size": 0.0, "mean_absolute_difference_in_changes_between_members_as_percent_of_their_mean_size": 4.4}, "PBEsol against r²SCAN": {"on_each_member's_sign": {"agree": 3, "disagree": 0}, "on_each_pair's_order": {"agree": 3, "disagree": 0}, "mean_difference": -0.09, "mean_absolute_difference_as_percent_of_the_mean_size": 0.0, "mean_absolute_difference_in_changes_between_members_as_percent_of_their_mean_size": 7.4}}}, {"quantity": "shift from free Al(NMe2)3's C bonded to 3 H and N, in eV", "methods_and_checks": ["Plane-wave PAW DFT in VASP 6.6.1, as the difference of total energies with and without a core hole, corrected on a surface for the hole's periodic images. Each functional takes the same structure, which r²SCAN+rVV10 in our DFT code relaxed, mostly from a learned potential's proposal. Each element's binding energies are tied to one measured line, so the functionals' agreement on their size shows little, and it's their changes between members that test them. The runs have a frozen core, and on our test molecules r²SCAN's 2p shifts of Al, Si, P and S were on average 6 to 7% larger than all-electron PySCF's, by up to 0.6 eV, and some metals' were off by as large a share or more. A small shift whose initial- and final-state parts nearly cancel can be off by a larger one. A member with unlike atoms of an element gives the sort that its note names. Unless the quantity names an element, that atom can be of another element from one member to the next, as the one that binds comes first. Outside metals each face has its own zero, its vacuum level, so a change of binding energy between faces includes that of their potentials, and spectra wouldn't show it as it stands. Members can differ in their site and coverage, and their own records have the known errors."], "members": [{"member": "α-quartz SiO₂(0001) with 9.7 geminal silanols per nm²", "note": "1s of C in C6H20AlN3, bonded to 3 H and N; the mean of 1 at 0.13 and 5 at 1.21 in r²SCAN; counted from free Al(NMe2)3's C bonded to 3 H and N; its sort is unchecked against measurements", "r²SCAN": 1.03, "HSE06": 1.08, "PBEsol": 0.94}, {"member": "α-cristobalite SiO₂(101) with 4.9 single silanols per nm²", "note": "1s of C in C6H19AlN3, bonded to 3 H and N; the mean of 4 at 0.14 and 2 at 0.80 in r²SCAN; counted from free Al(NMe2)3's C bonded to 3 H and N; its sort is unchecked against measurements", "r²SCAN": 0.36, "HSE06": 0.37, "PBEsol": 0.31}, {"member": "amorphous SiO₂ with 4.1 OH per nm²", "note": "1s of C in C6H20AlN3, bonded to 3 H and N; the mean of 2 at 0.04 and 4 at 0.82 in r²SCAN; counted from free Al(NMe2)3's C bonded to 3 H and N; its sort is unchecked against measurements", "r²SCAN": 0.56, "HSE06": 0.58, "PBEsol": 0.48}], "agreement": {"margin": 0.1, "all methods": {"on_each_member's_sign": {"agree": 3, "disagree": 0}, "on_each_pair's_order": {"agree": 3, "disagree": 0}}, "HSE06 against r²SCAN": {"on_each_member's_sign": {"agree": 3, "disagree": 0}, "on_each_pair's_order": {"agree": 3, "disagree": 0}, "mean_difference": 0.0267, "mean_absolute_difference_as_percent_of_the_mean_size": 4.1, "mean_absolute_difference_in_changes_between_members_as_percent_of_their_mean_size": 6.0}, "PBEsol against r²SCAN": {"on_each_member's_sign": {"agree": 3, "disagree": 0}, "on_each_pair's_order": {"agree": 3, "disagree": 0}, "mean_difference": -0.0733, "mean_absolute_difference_as_percent_of_the_mean_size": 11.3, "mean_absolute_difference_in_changes_between_members_as_percent_of_their_mean_size": 6.0}}}, {"quantity": "shift from the substrate's own line, of a surface atom that the species has changed, in eV", "methods_and_checks": ["Plane-wave PAW DFT in VASP 6.6.1, as the difference of total energies with and without a core hole, corrected on a surface for the hole's periodic images. Each functional takes the same structure, which r²SCAN+rVV10 in our DFT code relaxed, mostly from a learned potential's proposal. Each element's binding energies are tied to one measured line, so the functionals' agreement on their size shows little, and it's their changes between members that test them. The runs have a frozen core, and on our test molecules r²SCAN's 2p shifts of Al, Si, P and S were on average 6 to 7% larger than all-electron PySCF's, by up to 0.6 eV, and some metals' were off by as large a share or more. A small shift whose initial- and final-state parts nearly cancel can be off by a larger one. A member with unlike atoms of an element gives the sort that its note names. Unless the quantity names an element, that atom can be of another element from one member to the next, as the one that binds comes first. Outside metals each face has its own zero, its vacuum level, so a change of binding energy between faces includes that of their potentials, and spectra wouldn't show it as it stands. Members can differ in their site and coverage, and their own records have the known errors."], "members": [{"member": "α-quartz SiO₂(0001) with 9.7 geminal silanols per nm²", "note": "1s of surface O bonded to Si, and to Al of the species; its sort is unchecked against measurements", "r²SCAN": -0.83, "HSE06": -0.85, "PBEsol": -0.8}, {"member": "α-cristobalite SiO₂(101) with 4.9 single silanols per nm²", "note": "1s of surface O bonded to Si, and to Al of the species; its sort is unchecked against measurements", "r²SCAN": -1.22, "HSE06": -1.26, "PBEsol": -1.17}, {"member": "amorphous SiO₂ with 4.1 OH per nm²", "note": "1s of surface O bonded to Si, and to Al of the species; its sort is unchecked against measurements", "r²SCAN": -0.91, "HSE06": -0.92, "PBEsol": -0.86}], "agreement": {"margin": 0.1, "all methods": {"on_each_member's_sign": {"agree": 3, "disagree": 0}, "on_each_pair's_order": {"agree": 2, "disagree": 0, "too_close_to_tell": 1}}, "HSE06 against r²SCAN": {"on_each_member's_sign": {"agree": 3, "disagree": 0}, "on_each_pair's_order": {"agree": 2, "disagree": 0, "too_close_to_tell": 1}, "mean_difference": -0.0233, "mean_absolute_difference_as_percent_of_the_mean_size": 2.4, "mean_absolute_difference_in_changes_between_members_as_percent_of_their_mean_size": 7.7}, "PBEsol against r²SCAN": {"on_each_member's_sign": {"agree": 3, "disagree": 0}, "on_each_pair's_order": {"agree": 2, "disagree": 0, "too_close_to_tell": 1}, "mean_difference": 0.0433, "mean_absolute_difference_as_percent_of_the_mean_size": 4.4, "mean_absolute_difference_in_changes_between_members_as_percent_of_their_mean_size": 5.1}}}]}